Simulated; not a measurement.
{"formula": "CdCrF6", "space_group": "R-3", "property": "magnetic ground state among collinear orders", "method": {"name": "r²SCAN+U (U = 1 eV on Cr)", "program": "dft", "known_error": "On oxides and halides with a U in our tests, it told rightly whether a magnet has a net moment or is an antiferromagnet in 158 of 184, missed measured ordered moments by 0.3 μB on average, and gave an order to 10 of 11 that really have none. Its competing phases and elements may have used one too. Put on one zero, their energies agreed within 0.13 meV per atom in nine of ten, but about one magnetic run in fifty ended in another state."}, "notes": ["The moments are spins alone, and a site's is that within a sphere whose radius is about 0.4 of its atom's shortest bond.", "In our tests on five chlorides and bromides, the gap in r²SCAN with a U was up to 1.5 eV too narrow. We have tested no fluoride, whose gap may be several eV too narrow."], "caution": "Some of these results are doubtful; see the notes after them.", "values": {"magnetic_order": "ferromagnetic", "kind_of_order_is_decided_in_this_method": false, "net_moment_μB_per_formula_unit": 2.0, "magnetisation_T": 0.22, "site_moments_μB": {"Cr": 1.64}, "list_of_orders": [{"order": "parallel spins", "energy_meV_per_magnetic_atom": 0}, {"order": "spins opposed in 2/3 of the Cr–Cr pairs at 5.12 Å and 1/3 at 5.55 Å", "energy_meV_per_magnetic_atom": 0.2}, {"order": "spins opposed in 2/3 of the Cr–Cr pairs at 5.12 Å and 2/3 at 5.55 Å", "energy_meV_per_magnetic_atom": 0.5}, {"order": "spins opposed in none of the Cr–Cr pairs at 5.12 Å and all at 5.55 Å", "energy_meV_per_magnetic_atom": 0.9}]}, "structure": {"cell": {"a": 5.117, "c": 14.096}, "sites": [["Cd", "3a", 0, 0, 0], ["Cr", "3b", 0, 0, 0.5], ["F", "18f", -0.0015, 0.2898, 0.4247]], "relaxed_in": "r²SCAN+U (U = 1 eV on Cr)", "starting_structure": "a measured one from the Crystallography Open Database"}, "ground_state": {"method": "r²SCAN+U", "program": "dft", "energy_above_hull_meV_per_atom": 0}, "notes_on_the_results": {"notes": ["By their coarse meshes of k-points, the list's energies can be several meV off.", "The lowest orders that were compared lie within 1 meV per magnetic atom of each other, so in this method the crystal would order only below about 10 K, if at all, unless other pairs of spins couple more strongly.", "The magnetic order is undecided, since the lowest states are too close to rank with confidence. One of them has opposed spins and no net moment, and the values are for another.", "This is the lowest state found from five collinear starts. The list's distances and energies, per Cr, are from rougher runs with fewer k-points, on the structure relaxed from parallel spins. With the full k-points, and relaxed only where that promised a gain, the best other state lies 0.2 meV per Cr higher. The gap depends on the order: in r²SCAN+U and on the same k-points, another state, with opposed spins and no net moment, has a gap that is 0.11 eV wider. The list leaves out the state without moments, which lies at +2029.", "The electrons with a U may settle in several states, and this is the lowest that a search found in this cell."]}}